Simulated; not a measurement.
{"formula": "CoAuF6", "space_group": "P-1", "property": "surface energy and band edges", "of": {"face": "(1 1 1)", "termination": "F (out of CoAuF2), with half a plane of F at 0.20 Å, half a plane of F at 1.46 Å, CoAuF (out of CoAuF2) at 1.75 Å and 2 F at 2.00 Å beneath it as cut"}, "method": {"name": "r²SCAN+U+rVV10 (U = 2.3 eV on Co) on a slab, with HSE06 for the band edges that are marked so", "program": "dft", "known_error": "Magnets with a gap are untested, and on ten faces of other crystals ionisation energies were on average 0.8 eV too low in r²SCAN and 0.4 eV off in HSE06, and up to 1.7 and 1.1 too low. No slab in those tests had a U."}, "notes": ["The slab was started in the crystal's magnetic order, and no other was tried at the face.", "The band edges are the crystal's own, and leave out the face's states in the gap.", "Layers, chains or molecules can stay where the learned potential left them, with forces under the limit, so the outer atoms' moves are unsure.", "The moments are sizes, for each element's outermost atoms, however deep those lie. Each is within a sphere whose radius is about 0.4 of its atom's shortest bond, so a change in that bond at the face changes the value by that alone.", "The cut isn't flat, but goes round some atoms.", "The cut breaks 3.4 Co–F (2.03 Å) bonds per nm², besides 6.9 Au–F (2.70 Å) contacts, for the two new faces together.", "In the slab's middle, the orbitals that have a U started from the crystal's own filling. Near its faces they went on from a thinner slab's, which had started from that too. The free atoms were slightly shaken. The outer ions' other fillings weren't searched, and one may lie lower.", "The slab is bare and stoichiometric. A learned potential (PET-OMat) chose its cut and starting positions, from which r²SCAN+U+rVV10 relaxed it, with its middle held. A reconstruction may have been missed.", "The values leave out spin–orbit coupling.", "The remaining notes are on the crystal's structure and ground state.", "In our tests on five chlorides and bromides, the gap in r²SCAN with a U was up to 1.5 eV too narrow. We have tested no fluoride, whose gap may be several eV too narrow.", "r²SCAN+U+rVV10 can choose the wrong magnetic order, or give one to a crystal that really has none."], "caution": "Some of these results are doubtful; see the notes after them.", "values": {"surface_energy_J_per_m2": 0.41, "ionisation_energy_eV": 9.65, "electron_affinity_eV": 7.85, "ionisation_energy_hse06_eV": 10.8, "electron_affinity_hse06_eV": 7.46, "gap_at_face_eV": 1.6, "filled_surface_states_above_valence_top_eV": 0.2, "tensile_surface_stress_averaged_over_directions_N_per_m": 0.1, "outer_atoms_move_out_from_slab_middle_A": {"F": -0.03}, "moment_within_spheres_of_topmost_atoms_μB": {"Co": 2.89}, "their_moment_within_spheres_in_the_crystal_μB": {"Co": 2.97}}, "structure": {"cell": {"a": 4.855, "b": 5.247, "c": 5.343, "alpha": 111.47, "beta": 91.17, "gamma": 121.39}, "sites": [["Co", "1a", 0, 0, 0], ["Au", "1f", 0.5, 0, 0.5], ["F", "2i", 0.081, 0.8152, 0.2465], ["F", "2i", 0.2455, 0.8499, 0.7507], ["F", "2i", 0.3731, 0.3923, 0.2036]], "relaxed_in": "r²SCAN+U+rVV10 (U = 2.3 eV on Co)", "starting_structure": "a calculated one from the Alexandria database", "slab": {"atoms": 160, "thickness_A": 17.9, "surface_cell": {"a": 7.29, "b": 15.98, "gamma": 90.5}}}, "ground_state": {"method": "r²SCAN+U+rVV10", "program": "dft", "energy_above_hull_meV_per_atom": 14, "magnetic_order": "antiferromagnetic"}, "notes_on_the_results": {"notes": ["In HSE06 the crystal and the slab may have their open shells in different states, so its band edges are less sure."]}, "run_times": {"this_property": ["The learned potential PET-OMat, first guess at the structure, which DFT may not use (16 atoms): 12 s on 4 vCPUs (AMD EPYC).", "The learned potential PET-OMat, screening and relaxations of candidate slabs, 5 runs: from 8 s (at most 96 atoms) to 9.7 min (at most 96 atoms, 13 faces) on 16 vCPUs (AMD EPYC), summing to 23 min.", "r²SCAN+U+rVV10 relaxation in a fixed cell, 9 runs (spin-polarised): from 28 s (16 atoms, 63 k-points, 7 steps) to 11 min (160 atoms, 6 k-points, cell with vacuum, 7 steps) on 16 vCPUs (AMD EPYC), summing to 31 min.", "r²SCAN+U+rVV10 single point, 12 runs (spin-polarised): from 11 s (16 atoms, 60 k-points) to 5.4 min (160 atoms, 6 k-points, cell with vacuum) on 16 vCPUs (AMD EPYC), summing to 16 min.", "r²SCAN+U+rVV10 single point with band energies, 4 runs (spin-polarised): from 5 s (16 atoms, 36 k-points, bands at 1 k-point) to 15 min (160 atoms, 6 k-points, bands at 17 k-points, cell with vacuum) on 16 vCPUs (AMD EPYC), summing to 22 min.", "HSE06 single point with band energies (16 atoms, 36 k-points, bands at 2 k-points, spin-polarised): 42 s on 16 vCPUs (AMD EPYC).", "HSE06 single point (32 atoms, 9 k-points, spin-polarised, cell with vacuum): 22 min on 16 vCPUs (AMD EPYC).", "HSE06 single point, 2 runs (spin-polarised, cell with vacuum): 89 min (64 atoms, 4 k-points) and 95 min (112 atoms, 2 k-points) on 32 vCPUs (AMD EPYC).", "HSE06 single point, with its SCF unconverged (112 atoms, 2 k-points, spin-polarised, cell with vacuum): 43 min on 32 vCPUs (Intel Xeon).", "Together these used 151 vCPU-hours.", "These runs were for 3 cuts of its faces together."]}}